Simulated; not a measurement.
{"formula": "ScCl3", "space_group": "R-3", "property": "relaxed structure and ground state", "method": {"name": "PBEsol", "program": "VASP 6.6.1", "in_general": "The crystal is relaxed with density functional theory in VASP, a plane-wave PAW code, using PBEsol, a GGA functional, with spin. DFT starts from a learned potential's guess (PET-MAD or PET-OMat) where that lies near the starting structure, and from the starting structure too where the guess goes far. A few collinear magnetic orders are tried wherever a moment survives, and the relaxation keeps the starting symmetry unless such an order lowers it. All this is at 0 K, for perfectly ordered crystals, without zero-point energy, spin–orbit coupling, a Hubbard U or long-range dispersion forces. VASP gives the energies, forces and stresses, and our own optimiser moves the atoms and the cell, with the stress corrected for the finite cutoff."}, "values": {"volume_Å3_per_atom": 27.51, "density_g_per_cm3": 2.28, "formation_energy_eV_per_atom": -2.198, "band_gap_eV": 3.87, "least_direct_gap_eV": 3.9, "magnetic_order": "none"}, "structure": {"cell": {"a": 6.36, "c": 18.847}, "sites": [["Sc", "6c", 0, 0, 0.1667], ["Cl", "18f", 0, 0.3635, 0.5751]], "relaxed_in": "PBEsol", "starting_structure": "a measured one from the Crystallography Open Database", "before_relaxation": {"space_group": "R-3", "cell": {"a": 6.378, "c": 17.79}, "sites": [["Sc", "6c", 0, 0, 0.1667], ["Cl", "18f", 0.001, 0.3457, 0.5791]]}}, "measured": ["Measured at 293 K: a = 6.378 Å and c = 17.790 Å (Acta Chemica Scandinavica, 1994; COD 1558410). The relaxed volume is 5.3% larger. In the measured cell, the relaxed fractional coordinates put every atom within 0.14 Å of its measured place."], "notes_on_the_results": {"notes": ["Relaxed ScCl₃: space group R-3, 8 atoms in the primitive cell, 27.51 Å³ per atom, 2.28 g/cm³", "Neighbours: Sc has 6 Cl at 2.48 Å [ScCl₆ octahedron, angles 84 to 95°]. Cl has 2 Sc at 2.48 Å (96° apart). The shortest Sc–Sc distance is 3.67 Å.", "The strongest bonds, judged by their lengths, form layers, and the shortest contact between those is Cl–Cl at 4.00 Å.", "Formation energy: −2.198 eV per atom, from hcp Sc (space group P6_3/mmc) and Cl₂ molecules.", "Magnetism: no moments survive from a start with parallel spins.", "Band gap (PBEsol): 3.87 eV, indirect, from a point near k = (0.23, −0.08, 0.03) to a point near k = (0.57, −0.29, 0.2). The least direct gap is 3.90 eV, at the zone-boundary point k = (0.5, 0, 0.5). Here k is in the reciprocal axes of the conventional cell."]}, "run_times": {"this_calculation": ["VASP, PBEsol single point (8 atoms, 25 k-points, spin-polarised, light settings): 54 s on 16 vCPUs (AMD EPYC).", "The learned potential PET-OMat, finite-difference Hessian to precondition DFT's relaxation, 2 runs (8 atoms): 9 to 10 s each on 4 vCPUs (AMD EPYC).", "VASP, PBEsol relaxation, 2 runs (8 atoms): 89 s (25 k-points, 6 steps) and 1.7 min (100 k-points, 3 steps) on 16 vCPUs (AMD EPYC).", "VASP, PBEsol single point with band energies (8 atoms, 50 k-points, bands at 145 k-points): 1.7 min on 16 vCPUs (AMD EPYC).", "Together these used 93 vCPU-minutes."]}}